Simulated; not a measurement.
{"formula": "RbCuC2", "space_group": "P4/mmm", "property": "relaxed structure and formation energy", "method": {"name": "r²SCAN", "program": "dft", "known_error": "On alloys and other crystals with few anions or none in our tests, it missed measured formation enthalpies by 0.05 eV per atom and volumes by 1.5% on average. Its competing phases and elements may have used any of our builds. Put on one zero, their energies agreed within 0.13 meV per atom in nine of ten, but about one magnetic run in fifty ended in another state."}, "notes": ["A learned potential took the relaxation's first steps, and DFT finished it. No distortion of lower symmetry was looked for, except any that an order of spins or orbitals brings, so the crystal may be unstable against one.", "The hull is built from a list of measured and predicted phases of these elements, in the same method. Most of those were relaxed by a learned potential and then loosely by DFT, which in a few left the potential's cell as it was.", "In our tests the cohesive energies of 22 transition metals missed by 0.4 eV per atom on average, and a compound carries its elements' errors in proportion.", "The formation energy is relative to bcc Rb, fcc Cu and graphite.", "A real form can lie above another if it is made at high pressure or temperature. DFT can also misrank two forms, as r²SCAN puts rutile above anatase, and hcp Co above bcc.", "In an intermetallic compound, boride, carbide or silicide of a transition metal, the gap in r²SCAN can be too wide as well as too narrow."], "values": {"formation_energy_eV_per_atom": 0.237, "energy_above_hull_meV_per_atom": 271, "cohesive_energy_eV_per_atom": 4.73, "band_gap_eV": 1.95, "gap_is_direct": false, "least_direct_gap_eV": 2.05, "density_g_per_cm3": 2.89, "volume_Å3_per_atom": 24.87, "magnetic_order": "none", "dimensions_of_bonding": 3, "is_polar": false, "nearest_neighbours_Å": {"C–C": 1.25, "Cu–C": 1.83, "Rb–C": 3.24}, "neighbours": {"Rb": "8 C at 3.24 Å", "Cu": "2 C at 1.83 Å (180° apart)", "C": "1 C at 1.25 Å, 1 Cu at 1.83 Å (C–C–Cu 180°) and 4 Rb at 3.24 Å"}, "lowest_mixture_of_other_formulas": [{"formula": "RbC8", "space_group": "Fddd", "share_of_atoms": 0.562, "formation_energy_eV_per_atom": -0.06, "structure_is_from": "the Materials Project"}, {"formula": "Cu", "share_of_atoms": 0.25}, {"formula": "Rb", "share_of_atoms": 0.188}], "energy_above_that_mixture_meV_per_atom": 271}, "measured": ["Measured at an unlisted temperature: a = 4.461 Å and c = 4.918 Å (Cremer et al., Solid State Sciences 4, 247, 2002; COD 1536174). The relaxed volume is 1.7% larger. In the measured cell, the relaxed fractional coordinates put every atom within 0.03 Å of its measured place. One C atom's nearest C in the measured crystal lies at 1.20 Å, and in the relaxed one those two lie 1.25 Å apart. Either the calculation or the measurement may be at fault, since published coordinates are often much less sure than the cell.", "Measured: volume 24.47 Å³/atom (diffraction)."], "structure": {"cell": {"a": 4.504, "c": 4.905}, "sites": [["Rb", "1a", 0, 0, 0], ["Cu", "1d", 0.5, 0.5, 0.5], ["C", "2h", 0.5, 0.5, 0.1271]], "relaxed_in": "r²SCAN", "before_relaxation": {"source": "a measured one from the Crystallography Open Database", "space_group": "P4/mmm", "cell": {"a": 4.461, "c": 4.918}, "sites": [["Rb", "1a", 0, 0, 0], ["Cu", "1d", 0.5, 0.5, 0.5], ["C", "2h", 0.5, 0.5, 0.122]]}}, "notes_on_the_results": {"notes": ["Another structure of this formula, a measured one (COD 1536170) in space group P4_2/mmc, lies 7 meV per atom below the crystal. That structure has a formation energy of 0.231 eV per atom and 25.2 Å³ per atom, and is listed with 8 atoms in its primitive cell. On its own mesh of k-points, that structure's gap is 2.0 eV in r²SCAN.", "The relaxed crystal is itself among the listed phases, one from the Materials Project, and the Materials Project or the COD lists a sample in its space group.", "No moments survive from a start with parallel spins.", "The band gap is indirect, from Z to A. The least direct gap lies at A."]}, "run_times": {"relaxation_and_ground_state": ["r²SCAN single point, 2 runs (4 atoms): 5 s (360 k-points) and 6 s (5×5×5 k-mesh, spin-polarised) on 4 vCPUs (AMD EPYC).", "r²SCAN relaxation (4 atoms, 5×5×5 k-mesh, 5 steps): 7 s on 4 vCPUs (AMD EPYC).", "r²SCAN single point with band energies, 3 runs (4 atoms, 5×5×5 k-mesh): from 5 s (bands at 78 k-points) to 5 s (bands at 7 k-points) on 4 vCPUs, summing to 15 s.", "Together these used 2.2 vCPU-minutes."]}}